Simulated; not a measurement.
{"property": "migration barrier of a dopant or an impurity", "host": "SrTiO3", "host_structure": "tetragonal", "guest": "Hf", "defect": "interstitial Hf", "charge": 4, "unpaired_electrons": 0, "choice_of_charge": "A rough first look in r²SCAN tried the charges +4, +3 and +2. This one was taken as the lowest of those over part of the gap. It needn't be the stable one at a given Fermi level.", "definition": "The highest point of the lowest path that was found on which the guest can travel without end in at least one direction, counted from the defect's lowest form (a form is a relaxed local minimum), at a fixed charge and spin. As for diffusion in equilibrium, the path needn't pass through that form, though a guest that starts there has to get out of it first. The guest may take a host atom's site while that atom stays beside it (within 3.3 Å for the lowest form, unless the path has a lower one, and about 4.7 Å on the way, or 0.3 Å more in the larger cell). It leaves out the energy to form the defect, and any trapping at others.", "method": "Plane-wave PAW DFT in our DFT code, on the host's r²SCAN lattice, with the supercell fixed and all atoms free. Forms were relaxed from many starts and joined by climbing-image elastic bands, in r²SCAN at 420 eV, in 80 sites with one mean-value k-point. The search then went on from its low forms and hops in 270 sites with one mean-value k-point. In all it took 190 relaxations and 167 bands in r²SCAN. r²SCAN's barrier is from single points on the deciding structures, at 520 eV with 2×2×2 k-points. HSE06's adds to each of those the change from r²SCAN to HSE06 in the 80-site cell, where both relaxed the forms and the bands. HSE06 had no search of its own. The barrier has no spin polarisation. Single points at 420 eV, with the searches' k-points, then tested the lowest form and the highest saddle against r²SCAN's triplet and, if that lay under 2.5 eV above, against a start with opposite spins. Warnings about magnetism can come from those. A charged cell has a uniform background, and no correction, which would nearly cancel in a barrier. There is no zero-point, thermal, spin–orbit or added dispersion term.", "known_errors": "Against measured barriers of interstitials, r²SCAN missed 13 in covalent semiconductors, mostly silicon, by 0.11 eV on average (at worst 0.75 too low); 5 of H, Li and He in TiO₂, SnO₂ and In₂O₃ by 0.42 eV on average (at worst 1.15 too low); and 10 loosely measured ones, most in nitrides, by 0.43 eV on average (at worst 1.15 too low). HSE06 did about as well. None was of a halogen or in HfO₂, ZrO₂ or Al₂O₃, and a measured barrier can include trapping or be along a harder direction. The search can miss a lower form or path. A second one, with other random starts and twice the effort, moved 3 of 97 barriers by over 0.1 eV. VASP, on the same structures, came within 0.02 eV of 18 r²SCAN barriers of closed-shell defects in hosts with a gap, on average, and 0.11 at worst.", "migration_barrier_eV": {"r2SCAN": 3.03, "HSE06": 3.12}, "r2SCAN_barrier_is_for_travel": "in all three dimensions, to within about 0.05 eV", "directions": {"about": "These are r²SCAN's as relaxed, and those by extent count from form A. Directions and planes are in the conventional cell, and stand for their equivalents, which together may span more dimensions than one path does. All but the lowest had a lighter search, and so are upper bounds.", "r2SCAN_barriers_by_extent_of_travel_eV": {"along [0 0 1]": 3.03, "in all three dimensions": 3.05}, "if_it_never_rests_on_a_host_site": {"r2SCAN_barrier_eV": 2.22, "from_a_form_whose_r2SCAN_energy_is_eV": 0.81, "which_is": "Hf between the sites. Nearest to the guest are 4 O at 2.06 to 2.07 Å, 4 O at 2.43 to 2.44 Å and 1 Sr at 2.58 Å."}}, "path": {"about": "Structures and energies here are r²SCAN's as relaxed, before the final single points, and energies count from form A. A letter stands for all of a form's copies by symmetry, and a hop may be taken either way. Up to five of the lowest forms are listed, with those on the path. Other atoms than those named may lie well off their sites.", "forms": {"A": {"r2SCAN_energy_eV": 0.0, "is": "Hf on a site of Ti, with a displaced Ti atom 3.2 Å from it. Nearest to the guest are 6 O at 2.00 to 2.10 Å."}, "B": {"r2SCAN_energy_eV": 0.0, "is": "Hf on a site of Ti, with a displaced Ti atom 3.2 Å from it. Nearest to the guest are 6 O at 2.00 to 2.10 Å."}, "C": {"r2SCAN_energy_eV": 0.03, "is": "Hf on a site of Ti, with a displaced Ti atom 3.3 Å from it. Nearest to the guest are 6 O at 2.00 to 2.10 Å."}, "D": {"r2SCAN_energy_eV": 0.04, "is": "Hf on a site of Ti, with a displaced Ti atom 3.3 Å from it. Nearest to the guest are 6 O at 2.00 to 2.10 Å."}, "E": {"r2SCAN_energy_eV": 0.04, "is": "Hf on a site of Ti, with a displaced Ti atom 3.2 Å from it. Nearest to the guest are 6 O at 2.00 to 2.10 Å."}, "F": {"r2SCAN_energy_eV": 0.81, "is": "Hf between the sites. Nearest to the guest are 4 O at 2.06 to 2.07 Å, 4 O at 2.43 to 2.44 Å and 1 Sr at 2.58 Å."}, "G": {"r2SCAN_energy_eV": 0.91, "is": "Hf between the sites. Nearest to the guest are 6 O at 1.92 to 2.20 Å."}, "H": {"r2SCAN_energy_eV": 0.92, "is": "Hf between the sites. Nearest to the guest are 6 O at 1.92 to 2.20 Å."}, "I": {"r2SCAN_energy_eV": 0.93, "is": "Hf between the sites. Nearest to the guest are 6 O at 1.92 to 2.21 Å."}}, "hops": [{"hop": 1, "between": ["F", "F"], "largest_moves": "Hf by 1.1 Å, O by 0.9 Å, O by 0.9 Å, O by 0.9 Å, O by 0.9 Å and O by 0.9 Å", "r2SCAN_energies_along_it_eV": [0.81, 0.85, 0.97, 1.77, 3.03, 1.73, 0.99, 0.86, 0.81], "is_the_highest": true}, {"hop": 2, "between": ["F", "I"], "largest_moves": "Hf by 1.8 Å and Sr by 1.5 Å", "r2SCAN_energies_along_it_eV": [0.81, 0.86, 1.02, 1.72, 1.98, 1.44, 0.99, 0.93]}, {"hop": 3, "between": ["I", "H"], "largest_moves": "Hf by 0.5 Å, O by 0.5 Å and O by 0.5 Å", "r2SCAN_energies_along_it_eV": [0.93, 0.93, 0.92, 0.93, 0.94]}, {"hop": 4, "between": ["G", "H"], "largest_moves": "Hf by 0.5 Å, O by 0.5 Å and O by 0.5 Å", "r2SCAN_energies_along_it_eV": [0.91, 0.91, 0.9, 0.93, 0.94]}, {"hop": 5, "between": ["G", "G"], "largest_moves": "Hf by 2.2 Å and Sr by 1.5 Å", "r2SCAN_energies_along_it_eV": [0.91, 0.92, 1.01, 1.54, 2.02, 1.68, 1.01, 0.94, 0.93]}], "a_sequence_of_hops_that_repeats": [1, 2, 3, 4, 5, 4, 3, 2], "at_the_highest_saddle": "Nearest to the guest are 3 O at 1.96 to 1.98 Å and 3 O at 2.19 to 2.31 Å.", "r2SCAN_top_of_the_lowest_path_found_that_passes_through_A_as_relaxed_eV": 3.5, "in_HSE06": "Its value is from another path than this one, which comes close in r²SCAN."}, "r2SCAN_as_relaxed_by_sites_in_the_supercell_eV": {"80": 3.03, "270": 3.03, "80, for the larger cell's form and saddle": 3.06}, "structures": {"about": "The cells are the host's r²SCAN ones. The atoms are those within 4.5 Å of the guest, in Å from it, as r²SCAN relaxed them. The saddle needn't lie beside the lowest form.", "space_group": "I4/mcm (140)", "conventional_cell_ang": [[5.518, 0.0, 0.0], [0.0, 5.518, 0.0], [0.0, 0.0, 7.827]], "supercell_ang": [[-16.554, 0.0, 0.0], [0.0, 16.554, 0.0], [8.277, -8.277, -11.741]], "lowest_form": ["Hf 0.00 0.00 0.00", "O -1.44 1.38 0.15", "O 1.54 1.29 -0.08", "O -0.17 0.02 -2.06", "O 1.04 -1.77 -0.34", "O 0.28 -0.01 2.06", "O -1.35 -1.55 0.42", "Ti -0.40 -3.20 -0.39", "Sr -2.78 0.09 -2.03", "Sr 0.00 2.83 1.98", "Sr -2.80 0.07 2.04", "Sr 0.00 2.86 -1.99", "Sr 2.82 0.08 -2.07", "Sr 2.87 0.12 2.01", "Sr 0.10 -2.64 2.39", "Sr 0.17 -2.53 -2.78", "O -2.04 -2.87 -1.56", "Ti 2.78 -2.73 -0.05", "Ti -2.77 2.81 -0.03", "Ti 2.79 2.80 -0.04", "Ti 0.05 0.11 3.97", "Ti -3.00 -2.67 0.17", "Ti 0.02 0.20 -4.02", "O 3.94 -1.27 -0.05", "O 2.69 -2.50 2.02", "O -2.68 2.72 -1.92", "O -1.36 1.42 3.82", "O 1.24 -4.10 0.37", "O 1.33 1.51 -3.81", "O 1.34 4.10 -0.04", "O 2.64 2.79 2.01", "O -4.14 -1.33 -0.22", "O -1.42 -1.33 3.90", "O -1.40 4.17 0.04", "O -4.17 1.42 0.04", "O -1.36 -4.12 0.74", "O 2.76 -2.87 -1.98", "O 2.88 2.80 -1.93", "O 1.53 -1.19 -4.03", "O 4.22 1.49 0.13", "O -2.83 2.86 1.99"], "highest_saddle": ["Hf 0.00 0.00 0.00", "O 1.38 1.39 -0.06", "O 0.93 -1.60 0.68", "O -1.60 0.93 -0.70", "O -1.51 -1.57 -0.16", "O -0.51 1.61 1.51", "O 1.61 -0.57 -1.55", "Ti -0.38 2.69 -0.11", "Ti 2.70 -0.39 0.04", "Sr -0.52 -0.61 2.64", "Sr -0.60 -0.54 -2.66", "Ti -3.17 -0.40 -0.03", "Ti -0.40 -3.19 0.11", "O 2.69 -0.22 1.94", "O -0.23 2.69 -2.02", "O -2.94 -0.33 1.85", "O -0.28 -3.06 -2.05", "O -0.63 -3.25 2.00", "Sr 2.40 2.38 1.98", "O -3.27 -0.58 -2.13", "Sr 2.41 2.38 -2.03", "O 3.98 0.85 -0.32", "O 0.85 4.00 0.22", "O -1.86 3.69 0.11", "O 1.00 0.96 3.91", "O 3.72 -1.87 -0.17", "O 0.98 0.99 -3.95", "Sr -3.13 2.31 1.98", "Sr 2.34 -3.15 -2.01", "O 1.10 -1.83 3.86", "Sr -3.17 2.37 -2.03", "O -1.81 1.09 -3.92", "Sr 2.40 -3.18 2.01", "O 1.07 -4.35 0.01", "O -4.35 1.06 -0.07"]}, "warnings_in_any_run_including_those_set_aside": {"cutoff_below_recommended": "The cutoff of 420 eV is below the recommended 500 eV.", "changed_orbitals": "An atom's p, d or f electrons moved to other orbitals or atoms between two SCF runs.", "lost_moment": "An atom or the cell lost its initial magnetic moment.", "neb_end_point": "The first end point is at least 0.006 eV higher than another geometry on the same side of the energy maximum, so the barrier from this end point is underestimated.", "barrier_in_doubt": "The path is highest at an end point, so it has no barrier, to the accuracy of force_tolerance."}, "run_times": ["a first look at one charge, with several r²SCAN relaxations side by side, in our DFT code (81 atoms): 280 s on 16 vCPUs (AMD EPYC).", "a stretch of the search, which is many r²SCAN relaxations and elastic bands, in our DFT code, 7 runs (81 to 271 atoms): 4,363 to 7,208 s each on 16 vCPUs (AMD EPYC).", "r²SCAN single point, in our DFT code, 2 runs (81 atoms): 17 to 23 s each on 16 vCPUs (AMD EPYC).", "r²SCAN single point, at the higher cutoff and on the finer mesh, in our DFT code, 6 runs (271 atoms): 308 to 449 s each on 16 vCPUs (AMD EPYC).", "relaxations in r²SCAN and then in HSE06, in our DFT code, 3 runs (81 atoms): 85 to 101 s each on 16 vCPUs (AMD EPYC).", "elastic bands in r²SCAN and then in HSE06, with their ends' relaxations, in our DFT code, 3 runs (81 atoms): 526 to 697 s each on 16 vCPUs (AMD EPYC).", "HSE06 single point, in our DFT code (81 atoms): 56 s on 16 vCPUs (AMD EPYC).", "r²SCAN single points that test a closed shell against spin-polarised states, in our DFT code, 3 runs (81 to 271 atoms): 57 to 540 s each on 16 vCPUs (AMD EPYC)."]}